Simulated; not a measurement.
{"formula": "Ag5O2(PO4)2", "space_group": "P-1", "property": "electronic permittivity and Born charges", "method": {"name": "HSE06 perturbation theory, with the ions held, on the structure from r²SCAN, in its magnetic order", "program": "dft", "known_error": "In our tests of HSE06 on 15 magnetic insulators, beside four in which it gave no value or didn't finish, the electronic permittivity was typically 6% from the measured one, and no crystal's mean error was much over 10%, except in two compounds of Eu, whose values were 20 and 51% too high, but no tested crystal had a moment on a 4d or 5d metal."}, "notes": ["The indices and the reflectance, at normal incidence, hold well below the gap and above the vibrations, and the polarisability is by Clausius and Mossotti's relation. A single permittivity is a mean over directions, and the single index and the reflectance follow from the mean electronic permittivity. The principal indices are listed lowest first, and the birefringence is their spread.", "Tensors have x along a and y in the plane of a and b, and a Born tensor is that of the atom at its site's listed position, with a row for each direction of the field. An element's sites are numbered in the structure's order.", "The structure's stability wasn't tested in HSE06.", "The remaining notes are on the crystal's structure and ground state.", "r²SCAN can choose the wrong magnetic order, or give one to a crystal that really has none."], "caution": "Some of these results are doubtful; see the notes after them.", "structure": {"cell": {"a": 5.294, "b": 5.854, "c": 7.965, "alpha": 98.49, "beta": 92.67, "gamma": 109.11}, "sites": [["Ag", "1a", 0, 0, 0], ["Ag", "2i", 0.0999, 0.2851, 0.6131], ["Ag", "2i", 0.3076, 0.6727, 0.0314], ["P", "2i", 0.4573, 0.1573, 0.2974], ["O", "2i", 0.0353, 0.4168, 0.8522], ["O", "2i", 0.1936, 0.0769, 0.3848], ["O", "2i", 0.323, 0.6469, 0.5797], ["O", "2i", 0.3858, 0.2602, 0.1359], ["O", "2i", 0.4525, 0.0636, 0.7651]], "relaxed_in": "r²SCAN", "starting_structure": "a calculated one from the Open Quantum Materials Database"}, "values": {"electronic_permittivity": 6.44, "refractive_index": 2.54, "principal_refractive_indices": [1.749, 2.789, 2.91], "birefringence": 1.161, "reflectance_below_the_gap": 0.189, "electronic_polarisability_Å3_per_formula_unit": 35.3, "electronic_permittivity_tensor": [[5.64, 1.83, -1.6], [1.83, 6.21, 1.37], [-1.6, 1.37, 7.46]], "born_charges_e": [{"site": "Ag1", "mean": 1.29, "tensor": [[1.45, 0.45, 0.27], [0.32, 1.64, -0.1], [0.12, 0.1, 0.77]]}, {"site": "Ag2", "mean": 2.66, "tensor": [[2.09, 0.5, -0.46], [0.59, 3.07, 0.46], [-0.24, 0.8, 2.82]]}, {"site": "Ag3", "mean": 1.36, "tensor": [[1.21, 0.05, -0.43], [-0.01, 1.48, -0.02], [-0.31, 0.18, 1.41]]}, {"site": "P", "mean": 3.59, "tensor": [[2.39, 2.55, -0.36], [-0.96, 5.23, -0.12], [-1.74, -0.78, 3.14]]}, {"site": "O1", "mean": 0.07, "tensor": [[0.43, 0.89, 0.14], [1.15, -0.01, 0.39], [0.15, 0.08, -0.2]]}, {"site": "O2", "mean": -2.58, "tensor": [[-2.26, -0.64, 1.39], [-0.72, -2.48, 0.01], [1.4, -1.07, -2.99]]}, {"site": "O3", "mean": -1.86, "tensor": [[-1.48, -1.69, -0.69], [-0.71, -2.7, -0.91], [-0.02, 0.81, -1.4]]}, {"site": "O4", "mean": -1.91, "tensor": [[-1.92, -0.88, 1.11], [-0.4, -2.24, 1.7], [0.05, 0.58, -1.57]]}, {"site": "O5", "mean": -1.98, "tensor": [[-1.19, -1.01, -0.83], [0.89, -3.16, -1.46], [0.65, -0.65, -1.59]]}]}, "ground_state": {"method": "r²SCAN", "program": "dft", "energy_above_hull_meV_per_atom": 42, "magnetic_order": "antiferromagnetic"}, "notes_on_the_results": {"notes": ["Where the gap without exact exchange is narrow or closed, as it is here, HSE06's electronic permittivity can be far off.", "The remaining notes are on the crystal's structure and ground state.", "In r²SCAN, a gap as narrow as this crystal's is often half the real one, or less."]}, "run_times": {"this_property": ["HSE06 single point (34 atoms, 24 k-points, spin-polarised): 1.9 min on 16 vCPUs (Intel Xeon).", "HSE06 DFPT permittivity and Born charges with their ground state (34 atoms, 24 k-points, further k-points of its own for the field's response, spin-polarised): 26 min on 32 vCPUs (Intel Xeon).", "Together these used 14 vCPU-hours."]}}